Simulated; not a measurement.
{"material": "amorphous Ga₁₃In₈Se₇₉", "nominal_atomic_percent": {"Ga": 13.0, "In": 8.0, "Se": 79.0}, "how_its_cells_were_made": "A learned potential (a NEP) cooled 6 melts of about 100 atoms (starting temperature 1200 K) at 0.7 K/ps, under 0.3 GPa, and another, PET-MAD, annealed them. VASP, in r²SCAN+rVV10 without spin, then relaxed each glass's atoms and volume at 0 K. The melts were cooled under a load, which was chosen to bring six trial glasses near their measured densities. So fast a quench leaves more disorder than a real glass has, and the composition may really crystallise or unmix.", "cells": 6, "density": {"method": "The volume that VASP's r²SCAN+rVV10 gave after the learned potential's quench.", "known_error": "It was about 4% under the measured density in 32 chalcogenide glasses and films.", "g_per_cm3": 4.65}, "thermal_conductivity": {"method": "Calculated by the harmonic theory of Allen and Feldman, in r²SCAN+rVV10 without spin, by our plane-wave PAW DFT code. That relaxed each cell's atoms again at its volume, to 0.003 eV/Å, and found its force constants by perturbation theory, at 420 eV and Γ. They were interpolated to 4×4×4 wavevectors, with the long-ranged forces of the Born charges. Those forces are left out in cells 2, 3, 4 and 6, where the filled and empty levels at that k-point, which may be a defect's, lie within 0.5 eV, and the levels there are smeared by 0.05 eV. A mode's diffusivity sums its couplings to the others by the heat flux, and we gave that sum's delta function a Gaussian's standard deviation of 0.36 to 0.4 meV, which is four spacings of the lower half of the modes. The modes have Bose–Einstein statistics, and the structure is frozen at every temperature. Anharmonicity, the long free paths of sound waves, any electrons' heat and a film's interfaces are left out.", "known_error": "It usually reads low, and it failed its check on changes. For about 35 chalcogenide glasses and films at room temperature, it gave a median of about 0.75 of the measured value, and 0.6 to 1.15 for eight in ten. Most bulk selenides read about 0.7, as did Ge₂Sb₂Te₅, the best-measured film, while one laboratory's films and two Te-rich glasses mostly read high. It followed the changes among bulk Ge–Ga–Se glasses, but among like tellurides it did worse than assuming none. Other temperatures are unchecked, and many such glasses soften or crystallise below 600 K.", "numerical_tests": "In tests on about ten chalcogenide cells, another k-point moved the value at 300 K by up to 4%, and the recommended 500 eV by about 1% at most. Leaving out the Born charges' forces lowered it by 2 to 6%. VASP's force constants, with our own sum, gave 7% more in one cell. Twice the atoms moved GeSe₂'s by −1 ± 3%.", "at_300_k_w_per_m_k": 0.154, "its_standard_error_over_the_cells": 0.005, "by_cell_at_300_k_w_per_m_k": {"1": 0.167, "2": 0.132, "3": 0.154, "4": 0.159, "5": 0.15, "6": 0.163}, "thermal_diffusivity_at_300_k_mm2_per_s": 0.112, "by_temperature_w_per_m_k": {"100 K": 0.14, "150 K": 0.148, "200 K": 0.151, "250 K": 0.153, "300 K": 0.154, "400 K": 0.155, "500 K": 0.156, "600 K": 0.156}}, "minimum_thermal_conductivity": {"method": "Cahill and Pohl's formula, for comparison, with the speeds of sound from Voigt's averages of VASP's r²SCAN+rVV10 elastic constants. For those a learned potential proposed how the ions follow a strain.", "known_error": "It reads high. For about 35 chalcogenides, the value at 300 K was a median 1.3 times the measured one, and 1.1 to 2.1 for eight in ten. Such cells' Young's moduli average about 14% under the measured ones, so the speeds are probably a little low.", "longitudinal_and_transverse_speeds_km_per_s": [2.38, 1.29], "at_300_k_w_per_m_k": 0.29, "at_high_temperature_w_per_m_k": 0.29}, "thermodynamics": {"method": "Our harmonic sums over the same r²SCAN+rVV10 modes of our DFT code, at constant volume.", "known_error": "They weren't checked against measurements. They leave out anharmonicity, expansion, the glass transition and the configurational entropy.", "heat_capacity_j_per_g_k": {"100 K": 0.221, "150 K": 0.261, "200 K": 0.28, "250 K": 0.289, "300 K": 0.295, "400 K": 0.301, "500 K": 0.304, "600 K": 0.306}, "vibrational_entropy_at_300_k_j_per_k_and_mole_of_atoms": 42.2, "zero_point_energy_mev_per_atom": 25.3}, "vibrations": {"method": "Our sums over the same harmonic r²SCAN+rVV10 modes and Allen–Feldman diffusivities of our DFT code, with the cells pooled. A participation ratio is 1 where all atoms share a mode's energy equally.", "known_error": "They weren't checked against measurements. In four cells of various glasses, VASP's wavenumbers agreed within about 5 cm⁻¹ (root mean square). So small a cell describes the lowest band poorly, and overstates a localised mode's participation ratio.", "columns": ["per cent of the modes", "their mean diffusivity in mm²/s", "per cent of the conductivity at 300 K", "their mean participation ratio at Γ", "per cent of the infrared intensity at Γ, by the Born charges of cells 1 and 5"], "by_wavenumber_per_cm": {"0 to 20": [2.4, 0.469, 10.6, 0.3, 0.4], "20 to 40": [8.9, 0.283, 23.4, 0.44, 1.8], "40 to 60": [11.2, 0.204, 21.1, 0.45, 3.7], "60 to 80": [11.7, 0.152, 16.5, 0.46, 4.5], "80 to 100": [9.9, 0.119, 10.8, 0.43, 4.7], "100 to 120": [8.4, 0.089, 6.9, 0.35, 5.1], "120 to 140": [5.0, 0.05, 2.3, 0.24, 5.8], "140 to 160": [3.8, 0.023, 0.8, 0.12, 6.7], "160 to 180": [4.6, 0.028, 1.1, 0.14, 7.0], "180 to 200": [5.7, 0.028, 1.4, 0.15, 10.4], "200 to 220": [5.6, 0.024, 1.1, 0.14, 12.1], "220 to 240": [6.4, 0.026, 1.4, 0.15, 12.5], "240 to 260": [7.0, 0.025, 1.5, 0.15, 11.9], "260 to 280": [7.1, 0.017, 1.0, 0.11, 7.2], "280 to 300": [2.1, 0.01, 0.2, 0.06, 5.0], "300 to 320": [0.4, 0.005, 0.0, 0.04, 1.2]}}, "run_times": ["r²SCAN+rVV10 relaxation, perturbation theory with a field and Allen–Feldman sums in our DFT code, 2 runs (97 atoms): 3,518 to 3,708 s each on 16 vCPUs (AMD EPYC).", "r²SCAN+rVV10 relaxation, perturbation theory and Allen–Feldman sums in our DFT code, 4 runs (97 to 103 atoms): 3,725 to 4,086 s each on 16 vCPUs (AMD EPYC)."]}